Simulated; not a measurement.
{"formula": "Bi3Se4", "space_group": "R-3m", "property": "dilute substitutional solute", "of": {"solute": "W"}, "method": {"name": "r²SCAN+rVV10 supercell, relaxed in a fixed cell and corrected for its strain", "program": "dft", "known_error": "In pure non-magnetic metals, plain r²SCAN missed 22 measured heats of solution by 0.13 eV on average and up to 0.5, 32 changes of volume by 0.6 Å³ and up to 3.8, with transition metals' the worst, and 18 bindings with a vacancy by 0.07 eV and up to 0.2, and all three heats at saturation were 0.3 to 0.7 eV too high; no compound was checked."}, "notes": ["One atom of W took the place of one of Se or Bi in a supercell of 49 atoms that repeats every 11.4 Å, and the atoms were relaxed in the fixed cell. Each of four unlike sites was calculated.", "An element's sites are numbered in the order in which the structure lists them.", "The values leave out spin–orbit coupling."], "structure": {"cell": {"a": 4.325, "c": 37.706}, "sites": [["Bi", "3a", 0, 0, 0], ["Bi", "6c", 0, 0, 0.4281], ["Se", "6c", 0, 0, 0.1313], ["Se", "6c", 0, 0, 0.2905]], "relaxed_in": "r²SCAN+rVV10", "starting_structure": "a calculated one from the Materials Project"}, "values": {"replaces": "Se", "site": ["Se", "6c", 0, 0, 0.2905], "heat_of_solution_from_its_element_eV": 1.67, "chemical_potential_of_the_replaced_atom_for_that_heat_from_its_element_eV": -0.73, "heat_of_solution_at_saturation_eV": 2.05, "change_of_volume_Å3_per_solute_atom": -1.7}, "ground_state": {"method": "r²SCAN+rVV10", "program": "dft", "energy_above_hull_meV_per_atom": 76, "magnetic_order": "none"}, "notes_on_the_results": {"notes": ["Its heat of solution on Se2 is 1.67 eV, counted from bcc W (space group Im-3m). By these energies the host lies above a mixture of other phases, and so can't grow in equilibrium. The conditions that those would set stand in for its growth, with a chemical potential, counted from the element at 0 K, of −0.73 eV for Se. The heat would be 1.95 eV on Bi1, 2.04 eV on Bi2 and 2.15 eV on Se1. At saturation the heat on Se2 is 2.05 eV, with chemical potentials, counted from the elements at 0 K, of −0.38 eV for W and −0.73 eV for Se, in equilibrium with elemental Bi, solid Bi₂Se₃ from the Materials Project and solid WSe₂ from the Materials Project. The higher the heat at saturation, the less dissolves. The host lies 76 meV per atom above its competing phases of other formulas, and is taken as level with them for the chemical potentials, which is a convention: setting them by the host and some of those phases could move a heat by many times that much.", "With the W on Se2, relaxing moves the nearest atoms: 6 Bi by between 0.73 Å inwards and 0.09 Å outwards. The W ends 0.68 Å off the site, and as nearest neighbours has 1 Se at 2.69 Å and 6 Bi at 2.71 to 2.88 Å. By the cell's stress and the host's bulk modulus, each atom of W would shrink the crystal by 1.7 Å³, or 6% of a mean atom's volume. One Se lies 7.4 Å away, about as far as the supercell reaches, yet its bond to one Bi, which is 6.8 Å from the defect, goes from 2.85 to 3.04 Å. So the distortion may be that of the defect and its copies together, and a lone one's may differ. The W has next to no moment.", "On Bi1 the W would change the volume by −10.6 Å³, has a moment of 1.79 μB, and has 6 Se at 2.64 Å. On Bi2 it would change the volume by −14.3 Å³, has a moment of 1.59 μB, and has 6 Se at 2.56 to 2.73 Å. On Se1 it would change the volume by −11.4 Å³, ends 0.91 Å off the site, has next to no moment, and has 3 Se at 2.69 Å and 3 Bi at 2.69 Å.", "No site between the atoms was calculated. Each cell was relaxed again after the W had been pushed 0.3 Å off its place, so that no symmetry could hold it. That gained no more than 0.02 eV. A lower form may still have been missed. Zero-point motion and the entropy of vibrations are left out."]}, "run_times": {"this_property": ["Choice of a supercell: 3 s on 16 vCPUs (AMD EPYC).", "r²SCAN+rVV10 single point (7 atoms, 840 k-points): 48 s on 16 vCPUs (AMD EPYC).", "r²SCAN+rVV10 single point, 10 runs: from 34 s (7 atoms, 840 k-points) to 8.1 min (49 atoms, 120 k-points, spin-polarised) on 16 vCPUs (AMD EPYC), summing to 31 min.", "r²SCAN+rVV10 relaxation in a fixed cell, 14 runs (49 atoms, 18 k-points): from 55 s (5 steps) to 6.3 min (23 steps) on 16 vCPUs (AMD EPYC), summing to 35 min.", "Together these used 18 vCPU-hours.", "Its runs, timed or not, include those on the perfect crystal, but not any shared ones behind its elements' energies and its competing phases."]}}